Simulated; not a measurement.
{"formula": "Cd3PCl3", "space_group": "P-3m1", "property": "refractive index and optical absorption", "method": {"name": "r²SCAN+rVV10 by independent particles, moved to HSE06's gap, without excitons, local fields, phonons or spin–orbit coupling", "program": "dft", "known_error": "In our tests on 54 crystals with direct gaps over 1.2 eV, it missed the refractive index measured below the gap by 3% on average, while Abbe numbers were about a quarter too high, and absorption near the edge was often only half the measured."}, "notes": ["The onsets share the error of HSE06's gap. In our tests on 150 semiconductors to which it gave 1 to 4 eV, HSE06 missed the measured gap by 0.3 eV on average, and was up to about 1 eV too narrow in ionic ones.", "The remaining notes are on the crystal's structure and ground state.", "The gap in r²SCAN+rVV10 is typically 20 to 30% too narrow, by our tests."], "values": {"refractive_index_at_long_wavelengths": 2.12, "electronic_permittivity": 4.49, "refractive_index_at_589_nm": 2.21, "refractive_index_at_589_nm_by_polarisation": {"across c": 2.19, "along c": 2.27}, "birefringence_at_long_wavelengths": 0.069, "birefringence_at_589_nm": 0.081, "abbe_number": 15, "onset_of_direct_absorption_at_1_per_μm_eV": 3.17, "onset_above_band_gap_eV": 0.25, "onset_of_direct_absorption_at_10_per_μm_eV": 4.22, "direct_absorption_at_589_nm_per_μm": 0, "efficiency_of_an_ideal_solar_cell_0.5_μm_thick_by_direct_absorption_percent": 2.8}, "structure": {"cell": {"a": 7.633, "c": 7.101}, "sites": [["Cd", "1a", 0, 0, 0], ["Cd", "2d", "1/3", "2/3", 0.0073], ["Cd", "3f", 0.5, 0, 0.5], ["P", "2d", "1/3", "2/3", 0.3519], ["Cl", "6i", 0.1695, 0.8305, 0.8026]], "relaxed_in": "r²SCAN+rVV10", "starting_structure": "a calculated one from the Materials Project"}, "ground_state": {"method": "r²SCAN+rVV10", "program": "dft", "energy_above_hull_meV_per_atom": 4, "magnetic_order": "none"}, "notes_on_the_results": {"notes": ["Every transition is moved up by 0.64 eV, which makes the least direct gap 3.07 eV, as in HSE06. The band gap in HSE06 is 2.92 eV, and without phonons nothing is absorbed between the two.", "The transition across r²SCAN+rVV10's least direct gap, at Γ, is forbidden or nearly so: its Kane energy 2|p|²/m is under 0.01 eV. The first transition at that point whose mean Kane energy is 1 eV or more lies 0.08 eV higher.", "Some polarisation reaches 1 per μm at 3.15 eV, and at 3.56 eV all of them do, a spread of 0.41 eV. By axis, it is first reached at 3.15 eV across c and 3.56 eV along c.", "Up to 10 eV, the mean ε₂, smoothed, has peaks of 10 at 5.8 eV and 4.7 at 8.0 eV.", "Sunlight (AM1.5G) offers 2.3 mA/cm² above the band gap of 2.92 eV, of which a film 500 nm thick on a mirror, with no reflection at its front, absorbs 1.2 by direct transitions. With only the radiative loss of a perfect absorber with that gap, a film's efficiency would be 2.8%."]}, "run_times": {"this_property": ["HSE06 single point with band energies (14 atoms, 36 k-points, bands at 3 k-points): 27 s on 16 vCPUs (AMD EPYC).", "r²SCAN+rVV10 single point with independent-particle optics, 2 runs (14 atoms, 4×4×4 k-mesh): 26 s (1 k-point for the optics, 25 empty bands) and 10 min (66 empty bands) on 4 vCPUs (AMD EPYC).", "Together these used 51 vCPU-minutes."]}}